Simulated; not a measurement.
{"formula": "TiOBr", "space_group": "Pmmn", "property": "each d shell's own U and V, and the gap and moments with them", "method": {"name": "linear response for U and V in r²SCAN, starting from the crystal as relaxed in r²SCAN+U+rVV10 (U = 1.4 eV on Ti)", "program": "dft", "settings": {"element": "Ti"}, "run_in": "r²SCAN+U+V", "as_run": ["The DFT code calculated U and V by linear response in r²SCAN, from small finite shifts of the levels, in the ground state's magnetic order and with no atom moved, and repeated that until they were self-consistent."], "by_quantity": ["band gap, spin moment of Ti: r²SCAN with its own U and V"], "in_general": "U, the repulsion within a d shell, and V, that with the ligands' p shells, come from their occupations' response to shifted levels, self-consistently in r²SCAN, on the ground state's structure and magnetic order. A U belongs to its functional and orbitals, here the 2+ ions'. Gaps missed measured ones by 0.4 eV on average in chlorides, bromides and chalcogenides, and 1 in oxides. MnF₂'s is over 3 eV too narrow. The DFT code calculates the states, their responses and each U and V. Our own scripts take means, gaps and orbitals' shares from its outputs, and the middle of any V that it gives only as a range.", "caveats": ["U and V are calculated, but the orbitals on which they act were chosen here partly for giving gaps nearer to some measured ones, perhaps including this crystal's."]}, "notes": ["The DFT code calculated U and V by linear response in r²SCAN, from small finite shifts of the levels, in the ground state's magnetic order and with no atom moved, and repeated that until they were self-consistent."], "values": {"mean_U_by_linear_response_in_r²SCAN_in_eV": 4.86, "mean_V_to_the_ligands_by_linear_response_in_r²SCAN_in_eV": 0.71, "band_gap_by_r²SCAN+U+V_in_eV": 3.77, "band_gap_by_r²SCAN+U_with_its_own_U_and_no_V_in_eV": 3.66, "largest_moment_of_an_atom_by_r²SCAN+U+V_in_μB": 0.71}, "structure": {"origin_choice": 2, "cell": {"a": 3.522, "b": 3.777, "c": 8.505}, "sites": [["Ti", "2a", 0.25, 0.25, 0.1106], ["O", "2b", 0.25, 0.75, 0.0495], ["Br", "2b", 0.25, 0.75, 0.6706]], "relaxed_in": "r²SCAN+U+rVV10 (U = 1.4 eV on Ti)", "starting_structure": "a measured one from the Crystallography Open Database"}, "notes_on_the_results": {"notes": ["U: Ti 4.86 eV. V: Ti–Br 0.33 eV at 2.56 Å; Ti–O 1.09 eV at 1.96 Å and 0.72 eV at 2.23 Å.", "Even in the doubled cell that was used, the shifted atom repeats every 7.6 Å, so U and V may not have fully converged.", "Raising the d levels of one Ti atom drives electrons out of its shell at 0.206 per eV with the potential held, and at 0.105 once the other electrons have responded. U is roughly the difference of those two rates' reciprocals.", "Occupations of the natural d orbitals, out of 1: Ti, 2.10 electrons, majority 0.99, 0.22, 0.16, 0.10, 0.08 and minority 0.19, 0.15, 0.09, 0.07, 0.04.", "Band gap: U and V give 3.77 eV, the same U alone gives 3.66 eV, and plain r²SCAN gives 0.27 eV.", "Moments within atomic spheres, with U and V, with the same U alone and with neither, in turn: Ti 0.71, 0.71 and 0.66 μB.", "Within 0.3 eV of the k-mesh's band edges, the valence band is 58% Br p, 30% Ti d and 12% O p, and the conduction band 96% Ti d. Here d is counted on the 2+ ions' orbitals."]}, "run_times": {"this_calculation": ["r²SCAN+U+V self-consistent Hubbard parameters by finite-difference linear response in the cell and a supercell, with ground states and bands (96 atoms, 2 k-points, spin-polarised): 24 min on 32 vCPUs (AMD EPYC)."]}}